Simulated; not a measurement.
{"formula": "C3H10Br3NSn", "space_group": "P2_1", "property": "relaxed structure and formation energy", "method": {"name": "r²SCAN+rVV10", "program": "dft", "known_error": "On molecular and organic crystals with hydrogen in our tests, none with a Hubbard U, it put 14 formation energies 0.1 eV per atom below their measured enthalpies, and made volumes 5% too small, on average. Its competing phases and elements may have used any of our builds. Put on one zero, their energies agreed within 0.13 meV per atom in nine of ten, but about one magnetic run in fifty ended in another state."}, "notes": ["The values with spin–orbit coupling rest on a further run, with no atom moved. All the others leave it out.", "The hull is built from a list of measured and predicted phases of these elements, in the same method. Most of those were relaxed by a learned potential and then loosely by DFT, which in a few left the potential's cell as it was.", "The formation energy leaves out zero-point energy, which matters with so much hydrogen, and in our tests those of compounds rich in N–H bonds lay 0.06 to 0.19 eV per atom below their measured enthalpies.", "The cohesive energy is relative to free atoms, and not to free molecules.", "An organic compound can lie far above the hull and still keep, since its bonds change only over high barriers.", "The groups are judged by their atoms' distances, and leave out bonds to metals.", "A label such as H1 counts that element's sites, in the structure's order.", "Our list of phases has no other structure of this formula, so none was compared.", "In a crystal of molecules, the gap in r²SCAN+rVV10 was typically 35 to 45% narrower than by G₀W₀ in our tests.", "With spin–orbit coupling a gap in r²SCAN+rVV10 is usually too narrow, so it needn't be nearer the real one than the gap without."], "values": {"formation_energy_eV_per_atom": -0.379, "energy_above_hull_meV_per_atom": 67, "cohesive_energy_eV_per_atom": 3.67, "band_gap_eV": 2.81, "gap_is_direct": true, "least_direct_gap_eV": 2.81, "density_g_per_cm3": 2.87, "volume_Å3_per_atom": 13.47, "magnetic_order": "none", "formation_energy_with_spin_orbit_eV_per_atom": -0.377, "band_gap_with_spin_orbit_eV": 2.6, "least_direct_gap_with_spin_orbit_eV": 2.6, "covalent_groups_of_non_metals_per_formula_unit": {"C3H10N": 1}, "dimensions_of_bonding": 0, "is_polar": true, "nearest_neighbours_Å": {"N–H": 1.03, "H–C": 1.09, "Sn–Br": 2.69}, "neighbours": {"N": "1 H at 1.03 Å and 3 C at 1.49 Å", "H1, H2, H3, H4, H6, H7, H8, H9 and H10": "1 C at 1.09 Å", "H5": "1 N at 1.03 Å, facing 1 Br at 2.73 Å (N–H···Br 135°)", "Sn": "3 Br (2 at 2.69 and 1 at 2.70 Å) [SnBr₃ trigonal pyramid]", "C1, C2 and C3": "3 H at 1.09 Å and 1 N at 1.49 Å", "Br1, Br2 and Br3": "1 Sn at 2.69 to 2.70 Å"}, "lowest_mixture_of_other_formulas": [{"formula": "CH4", "space_group": "I-43m", "share_of_atoms": 0.417, "formation_energy_eV_per_atom": -0.258, "structure_is_from": "the Materials Project"}, {"formula": "NH4Br", "space_group": "P-43m", "share_of_atoms": 0.333, "formation_energy_eV_per_atom": -0.6, "structure_is_from": "the Materials Project"}, {"formula": "SnBr2", "space_group": "Pnma", "share_of_atoms": 0.167, "formation_energy_eV_per_atom": -0.832, "structure_is_from": "the Materials Project"}, {"formula": "C", "share_of_atoms": 0.083}], "energy_above_that_mixture_meV_per_atom": 67}, "measured": ["Measured at an unlisted temperature: a = 6.381 Å, b = 12.571 Å, c = 6.513 Å and β = 96.73° (Thiele and Serr, Zeitschrift für Kristallographie - New Crystal Structures 211, 46, 1996; COD 8103984). The relaxed volume is 6.5% smaller. In the measured cell, the relaxed fractional coordinates put every atom but H within 0.28 Å of its measured place, and every H within 0.48 Å. A measured place of H is often rough, above all where it was found with X-rays, which hardly see H and put it too near the atom that it is bonded to.", "Measured: volume 14.41 Å³/atom (diffraction)."], "structure": {"cell": {"a": 6.172, "b": 12.323, "c": 6.41, "beta": 95.9}, "sites": [["N", "2a", 0.0297, -0.0023, 0.0862], ["H", "2a", 0.0816, 0.5521, 0.6328], ["H", "2a", 0.0814, 0.9278, 0.7958], ["H", "2a", 0.0645, 0.1505, 0.9484], ["H", "2a", 0.1682, 0.5008, 0.2003], ["H", "2a", 0.1289, 0.9425, 0.17], ["H", "2a", 0.1384, 0.3707, 0.0792], ["H", "2a", 0.2516, 0.4539, 0.7749], ["H", "2a", 0.2455, 0.5907, 0.8674], ["H", "2a", 0.2187, 0.1316, 0.1981], ["H", "2a", 0.3029, 0.0681, 0.9683], ["Sn", "2a", 0.4278, 0.774, 0.4926], ["C", "2a", 0.0546, 0.4451, 0.1147], ["C", "2a", 0.1512, 0.5255, 0.787], ["C", "2a", 0.1646, 0.0944, 0.0479], ["Br", "2a", -0.0114, 0.7652, 0.4464], ["Br", "2a", 0.423, 0.7893, 0.0731], ["Br", "2a", 0.419, 0.9906, 0.5386]], "relaxed_in": "r²SCAN+rVV10", "before_relaxation": {"source": "a measured one from the Crystallography Open Database", "space_group": "P2_1", "cell": {"a": 6.381, "b": 12.571, "c": 6.513, "beta": 96.73}, "sites": [["N", "2a", 0.0414, 0, 0.0676], ["H", "2a", 0.0533, 0.5658, 0.6816], ["H", "2a", 0.0706, 0.9171, 0.8105], ["H", "2a", 0.1029, 0.1394, 0.938], ["H", "2a", 0.1275, 0.4918, 0.2106], ["H", "2a", 0.1269, 0.952, 0.1408], ["H", "2a", 0.1296, 0.3855, 0.085], ["H", "2a", 0.1796, 0.4628, 0.7536], ["H", "2a", 0.2249, 0.5697, 0.8745], ["H", "2a", 0.2339, 0.1219, 0.1544], ["H", "2a", 0.2966, 0.0618, 0.9598], ["Sn", "2a", 0.4477, 0.7817, 0.478], ["C", "2a", 0.0436, 0.4438, 0.1206], ["C", "2a", 0.1175, 0.5268, 0.7993], ["C", "2a", 0.1807, 0.0884, 0.0264], ["Br", "2a", 0.0291, 0.7742, 0.4402], ["Br", "2a", 0.4393, 0.7943, 0.07], ["Br", "2a", 0.4461, 0.9941, 0.519]]}}, "notes_on_the_results": {"notes": ["DFT reaches this structure both by itself and after a learned potential has taken the relaxation's first steps. No distortion of lower symmetry was looked for, except any that an order of spins or orbitals brings, so the crystal may be unstable against one.", "Its volume ends 7% smaller than in the measured structure from which it began. The calculation leaves out thermal and zero-point expansion.", "The strongest bonds, judged by their lengths, form separate C₃H₁₀N and SnBr₃ groups, and the shortest contact between those is H–Br at 2.73 Å. Between atoms other than H it is Sn–Br at 3.51 Å.", "The formation energy is relative to N₂ molecules, H₂ molecules, grey Sn, graphite and solid Br₂.", "The relaxed crystal is itself among the listed phases, and the Materials Project or the COD lists a sample in its space group.", "No moments survive from a start with parallel spins.", "The band gap is direct, at the zone-boundary point k = (0.5, 0, −0.5). Here k is in the reciprocal axes of the conventional cell."]}, "run_times": {"relaxation_and_ground_state": ["The learned potential PET-MAD, first guess at the structure, which DFT may not use (36 atoms): 19 s on 4 vCPUs (Intel Xeon).", "r²SCAN+rVV10 single point, 2 runs (36 atoms, 18 k-points, spin-polarised): 12 to 17 s each on 16 vCPUs.", "r²SCAN+rVV10 single point (36 atoms, 12 k-points): 11 s on 4 vCPUs (AMD EPYC).", "r²SCAN+rVV10 relaxation, 4 runs (36 atoms): from 18 s to 28 s (both of those: 18 k-points, 9 steps) on 16 vCPUs, summing to 84 s.", "r²SCAN+rVV10 single point with band energies, 2 runs (36 atoms, 18 k-points): 11 s (bands at 18 k-points) and 36 s (bands at 63 k-points) on 16 vCPUs.", "r²SCAN+rVV10+SOC single point with band energies, 2 runs (36 atoms, 12 k-points): 15 s (bands at 10 k-points) and 36 s (with a search for the band edges over many further k-points) on 16 vCPUs (AMD EPYC).", "Together these used 58 vCPU-minutes."]}}